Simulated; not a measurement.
{"formula": "LaAgOS", "space_group": "P4/nmm", "property": "point defect", "of": {"defect": "La vacancy"}, "method": {"name": "HSE06 supercell at one k-point, with the atoms held where r²SCAN left them after a search in PBEsol, and corrected for its size", "program": "VASP 6.6.1, with our DFT code for the band gap and the permittivities, and pydefect 0.10.1 for the correction"}, "notes": ["Charges from +1 to −3 were calculated, in a supercell of 64 atoms whose images lie 11.5 Å apart. There, at one mean-value k-point, away from Γ, VASP relaxed 19 defect structures with PBEsol, and then, with r²SCAN, the best at each charge that the defect held. A relaxation stops, often at its first step in the second functional, once it is predicted to gain under 4 meV more in the first or 8 meV in the second, and that gain is counted. One that runs out of steps may have up to 50 meV left. The size correction (after Kumagai and Oba) uses a static permittivity of 16 to 32 by axis.", "At a charge of −1 or above, the vacancy's holes can bond the anions around it in many ways. So further starting structures brought those anions together, or moved one towards the empty site. The most promising new structures, if any, were also relaxed in r²SCAN, and count where it finds them clearly lower. A still lower one isn't ruled out.", "A shallow level's depth isn't the hybrid's own, since the model takes its mass and permittivity from the study in r²SCAN.", "The remaining notes are on the crystal's structure and ground state.", "r²SCAN puts Cu's and Ag's filled d levels too high, so such a compound's gap is typically 0.6 to 1.1 eV too narrow, and can close."], "caution": "Some of these results are doubtful; see the notes after them.", "structure": {"origin_choice": 2, "cell": {"a": 4.069, "c": 9.1}, "sites": [["Ag", "2a", 0.75, 0.25, 0], ["La", "2c", 0.25, 0.25, 0.3646], ["O", "2b", 0.75, 0.25, 0.5], ["S", "2c", 0.25, 0.25, 0.8081]], "relaxed_in": "r²SCAN", "starting_structure": "a measured one from the Crystallography Open Database"}, "values": {"host_band_gap_eV": 2.38, "stable_charges": [0, -1, -2, -3], "transition_levels": [{"charges": "0/-1", "above_valence_band_eV": 0.02, "below_conduction_band_eV": 2.35, "kind": "shallow acceptor"}, {"charges": "-1/-2", "above_valence_band_eV": 0.08, "below_conduction_band_eV": 2.29, "kind": "shallow acceptor"}, {"charges": "-2/-3", "above_valence_band_eV": 0.19, "below_conduction_band_eV": 2.19, "kind": "shallow acceptor"}]}, "ground_state": {"method": "r²SCAN", "program": "our DFT code", "energy_above_hull_meV_per_atom": 0, "magnetic_order": "none"}, "notes_on_the_results": {"notes": ["The perfect crystal gains by a distortion that a defect or a carrier set off in another calculation, so it is probably unstable at 0 K, and these numbers are for the undistorted form.", "VASP then ran HSE06 on two of the defect's structures and on the perfect cell, with the atoms held. Those are the states that were stable in r²SCAN or might become so, and the hybrid hasn't tested any other charge. The valence-band top is the perfect cell's highest level, moved by r²SCAN's step from its k-point to the true top, and the gap of 2.4 eV is HSE06's by our DFT code.", "As the Fermi level rises through the gap, the defect's charge goes from 0 to −1, then −2, then −3. (0/−1) is shallow: no deeper state of its hole was found, and a hydrogen-like model with a calculated band mass of 0.96 free-electron masses binds it by roughly 0.021 eV. (−1/−2) is shallow: no deeper state of its hole was found, and a hydrogen-like model with a calculated band mass of 0.96 free-electron masses binds it by roughly 0.082 eV. (−2/−3) is shallow: no deeper state of its hole was found, and a hydrogen-like model with a calculated band mass of 0.96 free-electron masses binds it by roughly 0.19 eV. No positive state was found to be stable in the gap.", "Counting from the valence-band top, the study from r²SCAN's energies, in the same gap, has (0/−1) shallow, about 0.021 eV from the valence-band top by a hydrogen-like model; (−1/−2) shallow, about 0.082 eV from the valence-band top by a hydrogen-like model; (−2/−3) shallow, about 0.19 eV from the valence-band top by a hydrogen-like model.", "At a charge of −3, its 4 nearest O (at first 2.38 Å away) move about 0.25 Å outwards.", "In HSE06 some of the charge is in a band at a charge of −2, so that state is left out.", "These further numbers aren't settled. A state at a charge of −2 isn't counted, since some of the charge is in a band. If it is counted, then by HSE06's own states, at −2 and −3, (−2/−3) lies 0.21 eV above the valence-band top. The energy of so spread a hole depends on the cell. At its one k-point, the perfect crystal's highest filled level lies 0.12 eV below the valence-band top, and the hole gains up to 0.11 eV by exchange with itself."], "on_the_method": {"known_error": "This sort of defect wasn't checked systematically, but donors' levels deeper than 0.1 eV were 0.3 eV from measured ones on average, and anion vacancies' 0.5 eV."}}, "run_times": {"this_property": ["Our DFT code, r²SCAN single point (8 atoms, 64 k-points): 6 s on 4 vCPUs (AMD EPYC).", "Our DFT code, HSE06 single point (8 atoms, 64 k-points): 19 s on 16 vCPUs (AMD EPYC).", "Our DFT code, r²SCAN single point with band energies (8 atoms, 128 k-points, bands at 4 k-points): 9 s on 4 vCPUs (AMD EPYC).", "Our DFT code, r²SCAN DFPT Γ-point phonons, permittivity and Born charges with their ground state (8 atoms, 100 k-points, further k-points of its own for the field's response): 22 s on 16 vCPUs (AMD EPYC).", "pydefect, finite-size charge corrections, 22 runs: 2 to 3 s each on 4 vCPUs, summing to 47 s.", "Its runs, timed or not, include those on the perfect crystal, and the semilocal search for the defect's structures."]}}